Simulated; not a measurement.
{"formula": "RbNbOCl4", "space_group": "C2", "property": "spin–orbit splittings at the band edges", "method": {"name": "r²SCAN with spin–orbit coupling", "program": "dft", "known_error": "In our tests on 11 semiconductors with no atom heavier than tellurium, r²SCAN's split-off energies were typically 5% under the measured ones (in Carrier and Wei, arXiv:cond-mat/0403409), while its gaps are usually too narrow, and its spin splittings have had only one test against measurement (Sakano et al., arXiv:1205.3005)."}, "notes": ["The bands, and so the gap, were made self-consistent with spin–orbit coupling, with no atom moved.", "Coordinates of k are in the reciprocal axes of the conventional cell.", "The remaining notes are on the crystal's structure and ground state.", "The gap of a halide in r²SCAN+rVV10 is typically 25 to 35% too narrow, by our tests."], "caution": "The crystal's structure or ground state is in some doubt; see the notes after the results.", "values": {"r²SCAN_gap_without_the_coupling_eV": 2.86, "r²SCAN_gap_with_the_coupling_eV": 2.85, "valence_top_at": "near k = (0.01, 0.53, 0)", "conduction_bottom_at": "zone-boundary point k = (1, 0, 0)", "valence_spin_splitting_meV": 8, "conduction_spin_splitting_meV": 0, "conduction_spin_splitting_coefficient_α_eV_Å": "under 0.05"}, "structure": {"cell": {"a": 12.056, "b": 4.034, "c": 7.468, "beta": 109.17}, "sites": [["Rb", "2a", 0, 0, 0], ["Nb", "2b", 0, 0.5659, 0.5], ["O", "2b", 0, 1.0005, 0.5], ["Cl", "4c", 0.1424, 0.493, 0.3449], ["Cl", "4c", 0.1508, 0.4944, 0.802]], "relaxed_in": "r²SCAN+rVV10", "starting_structure": "a calculated one, made by putting other elements into a structure from the Materials Project or the Crystallography Open Database and relaxing it with the learned potential PET-OMat"}, "ground_state": {"method": "r²SCAN+rVV10", "program": "dft", "energy_above_hull_meV_per_atom": 2, "magnetic_order": "none"}, "notes_on_the_results": {"notes": ["Without the coupling, neither edge is a threefold level that lies clear of the other bands, so no split-off energy is given.", "Spins at the valence edge: the band's two branches lie 7.8 meV apart. The edge is a valley away from the k-points at which time reversal makes them meet, so it has no linear coefficient.", "Spins at the conduction edge: the band's two branches lie within 1 meV of each other. Near the zone-boundary point k = (1, 0, 0) they have no splitting that is linear in k, or one with a coefficient under 0.05 eV Å. The fit gives about 0.029, which is too small to be resolved here.", "The remaining notes are on the crystal's structure and ground state.", "The crystal's strongest bonds, judged by their lengths, formed layers before its relaxation, and now form a three-dimensional network."]}, "run_times": {"this_property": ["r²SCAN single point, 2 runs (7 atoms): 8 s (60 k-points) and 18 s (240 k-points) on 4 vCPUs (Intel Xeon).", "r²SCAN single point with band energies, 3 runs (7 atoms, 60 k-points): from 9 s (bands at 15 k-points) to 22 s (bands at 107 k-points) on 4 vCPUs (Intel Xeon), summing to 44 s.", "r²SCAN+SOC single point with band energies (7 atoms, 60 k-points, with a search for the band edges over many further k-points): 11 s on 16 vCPUs (AMD EPYC).", "Together these used 7.6 vCPU-minutes."]}}